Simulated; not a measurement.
{"material": "amorphous C₆₇H₃₃ at 2.654 g/cm³", "family": "covalent amorphous films", "design": {"base": "C", "second": "H", "second_percent": 33, "third": null, "third_percent": 0, "fourth": null, "fourth_percent": 0, "packing": 98}, "nominal_atomic_percent": {"C": 67.0, "H": 33.0}, "method": "One cell of this glass, which learned potentials quenched from the melt and DFT then relaxed. One cell's values scatter about the glass's. Springs hindered gas molecules from forming while it was hot, and where there is Si they also hinder any O from bonding to C or H. The density is an input. So fast a quench leaves far more dangling bonds than a real film has, and the composition may really crystallise or unmix. VASP then calculated the cells in r²SCAN+rVV10 at one k-point, without spin. A cell counts as relaxed if no force is over 0.15 eV/Å. A learned potential proposes how the ions follow a strain or a field, and directions in which it slides are pinned. That can leave one cell's modulus a fifth too high. The moduli are Voigt's averages, an upper bound. Neighbours are counted within 0.4 Å of the sum of their covalent radii but not across four-membered rings, and their means are over the atoms other than hydrogen. The mean bond length averages each kind of bond's median, and leaves out bonds to hydrogen. The formation energy is from the elements' crystals and molecules, whose runs had their own cutoff and k-meshes, with no correction. The electrons' responses are plain r²SCAN's. The spectrum is of independent electrons on a finer mesh, with the empty bands raised by HSE06's shift. The index is at 633 nm, from ε∞ in a finite field, with that spectrum's dispersion. A defect's absorption can pull a cell's index below √ε∞.", "check_against_measurements": {"summary": "Against measurements on deposited films, at their measured densities, this method's mean error, and its root-mean-square error in a change, were: Young's modulus 15% high and 31% (9 cases, and 4 with no value); index 31% high and 76% (10 cases, and 7 with no value); dielectric constant κ 4% low and 23% (13 cases, and 1 with no value). Over amorphous materials of all sorts, they were 1% high and 2% for 50 bond lengths, and 1% high and 13% for 53 coordination numbers. The index did no better than predicting no change. No formation energy or thermal conductivity was compared.", "properties": {"Young's modulus": {"bar": "missed, with an error in a change of 31%, against a bar of 22% and 143% for predicting no change", "least_change_taken_as_resolved": "37%"}, "dielectric constant κ": {"bar": "missed, with an error in a change of 23%, against a bar of 15% and 40% for predicting no change", "least_change_taken_as_resolved": "27%"}, "mean bond length": {"bar": "missed, with an error in a change of 2.7% among films, against a bar of 2% and 22% for predicting no change", "least_change_taken_as_resolved": "4%"}, "mean coordination number": {"bar": "missed, with an error in a change of 13% (15% among films), against a bar of 10% and 69% for predicting no change", "least_change_taken_as_resolved": "17%"}}, "failed": {"refractive index": "an error in a change of 76%, against a bar of 3.5% and 18% for predicting no change"}}, "atoms_in_the_cell": {"C": 86, "H": 42}, "density_g_per_cm3": 2.654, "youngs_modulus_gpa": 481.792, "mean_coordination": 3.791, "mean_bond_length_angstrom": 1.521, "formation_energy_ev_per_atom": 0.331, "pressure_gpa": 18.681, "bulk_modulus_gpa": 282.272, "shear_modulus_gpa": 198.182, "failures": [], "structure_from_the_learned_potential": {"cubic_cell_side_angstrom": 8.762, "positions_angstrom": {"C": [[5.717, 6.277, 5.885], [1.782, 6.574, 2.057], [2.672, 5.05, 7.499], [7.793, 6.247, 2.755], [6.117, 4.579, 3.981], [6.499, 2.891, 8.618], [1.245, 7.398, 8.547], [1.423, 4.166, 7.481], [0.144, 5.398, 3.503], [8.382, 5.947, 7.15], [8.219, 7.159, 1.516], [4.858, 4.909, 0.242], [5.748, 0.806, 3.741], [2.164, 6.176, 6.622], [6.823, 6.848, 3.825], [7.852, 2.879, 6.353], [3.166, 0.129, 3.152], [5.379, 7.089, 1.606], [3.045, 0.301, 7.224], [0.038, 4.747, 7.991], [6.979, 8.306, 6.039], [5.386, 7.19, 3.144], [2.278, 4.309, 3.38], [0.677, 8.121, 6.267], [0.404, 6.074, 4.799], [1.689, 5.393, 5.438], [0.533, 0.932, 3.355], [1.576, 2.872, 8.193], [8.566, 1.549, 6.176], [1.419, 3.13, 3.852], [6.271, 7.255, 6.841], [4.499, 5.982, 3.274], [2.725, 5.086, 4.487], [6.45, 2.909, 5.701], [8.123, 8.754, 8.308], [6.741, 2.408, 1.29], [5.391, 3.88, 8.349], [0.41, 2.996, 1.573], [7.946, 3.33, 7.978], [3.612, 0.479, 0.046], [5.443, 2.215, 3.468], [7.453, 7.978, 4.608], [0.278, 2.604, 0.091], [0.739, 6.615, 0.943], [0.227, 7.657, 4.767], [5.427, 2.241, 1.952], [6.121, 8.18, 0.873], [3.329, 7.029, 6.108], [3.976, 5.522, 4.534], [3.861, 8.077, 6.897], [2.778, 2.758, 0.308], [1.848, 2.784, 5.336], [3.467, 5.392, 8.733], [5.092, 7.849, 7.61], [1.322, 2.025, 2.709], [1.228, 4.032, 6.007], [7.377, 7.571, 0.229], [0.911, 8.41, 3.667], [3.03, 1.466, 0.879], [0.011, 3.787, 4.082], [2.767, 1.391, 2.308], [6.658, 5.671, 4.88], [2.088, 7.732, 3.104], [5.336, 4.922, 2.742], [0.457, 5.203, 0.557], [8.193, 0.15, 6.737], [5.83, 1.532, 7.963], [4.712, 8.494, 3.639], [7.736, 3.144, 2.08], [8.073, 5.44, 5.674], [5.637, 5.564, 1.33], [8.059, 1.445, 3.801], [8.578, 3.986, 5.573], [1.799, 0.404, 6.381], [1.174, 1.583, 5.938], [3.319, 2.607, 5.598], [6.409, 3.172, 4.192], [7.743, 2.861, 3.545], [1.349, 5.211, 2.638], [0.846, 4.403, 1.525], [7.055, 0.501, 3.963], [0.771, 8.759, 0.03], [4.423, 6.178, 5.672], [7.165, 6.564, 7.845], [5.268, 0.224, 8.604], [0.909, 6.902, 7.146]], "H": [[5.026, 1.288, 1.666], [2.743, 3.485, 1.103], [7.5, 4.182, 1.976], [1.334, 0.713, 8.243], [6.645, 5.385, 1.009], [3.382, 2.18, 2.728], [4.864, 6.991, 8.232], [7.225, 5.472, 2.336], [7.594, 0.839, 8.664], [5.896, 2.003, 5.842], [2.311, 7.377, 8.596], [3.673, 6.133, 2.621], [3.63, 2.989, 8.454], [3.363, 4.53, 6.839], [4.492, 8.28, 4.688], [4.732, 2.951, 1.542], [3.102, 3.988, 2.758], [4.853, 3.632, 7.455], [0.036, 1.597, 0.12], [3.5, 6.461, 0.049], [2.862, 0.5, 4.135], [3.675, 1.655, 5.232], [2.44, 7.088, 3.903], [3.339, 8.287, 0.481], [3.463, 2.549, 6.668], [5.881, 3.717, 6.134], [2.714, 6.462, 1.556], [4.725, 4.071, 2.563], [7.178, 1.421, 1.212], [3.931, 3.412, 5.228], [6.218, 0.296, 5.901], [6.522, 0.052, 1.654], [2.906, 5.078, 0.832], [4.329, 7.27, 1.404], [6.608, 5.698, 8.137], [8.407, 8.123, 1.968], [2.898, 7.51, 5.23], [0.865, 0.25, 1.079], [1.738, 2.132, 7.436], [6.541, 1.214, 7.246], [4.986, 1.861, 7.381], [4.456, 2.471, 3.809]]}}, "structure_relaxed_by_dft": {"cubic_cell_side_angstrom": 8.762, "positions_angstrom": {"C": [[5.691, 6.275, 5.882], [1.769, 6.58, 2.043], [2.676, 5.074, 7.497], [7.786, 6.236, 2.756], [6.102, 4.567, 3.975], [6.511, 2.876, 8.614], [1.231, 7.408, 8.542], [1.427, 4.177, 7.485], [0.141, 5.392, 3.509], [8.376, 5.951, 7.146], [8.211, 7.162, 1.504], [4.884, 4.92, 0.219], [5.811, 0.783, 3.69], [2.156, 6.197, 6.616], [6.813, 6.823, 3.815], [7.854, 2.893, 6.331], [3.182, 0.124, 3.139], [5.4, 7.071, 1.587], [3.064, 0.326, 7.251], [0.036, 4.741, 7.978], [6.947, 8.283, 6.023], [5.399, 7.172, 3.122], [2.273, 4.321, 3.368], [0.645, 8.126, 6.261], [0.408, 6.079, 4.8], [1.681, 5.399, 5.442], [0.554, 0.935, 3.449], [1.594, 2.888, 8.214], [8.49, 1.54, 5.85], [1.424, 3.147, 3.849], [6.248, 7.241, 6.837], [4.493, 5.972, 3.242], [2.715, 5.096, 4.486], [6.429, 2.943, 5.721], [8.128, 0.027, 8.263], [6.749, 2.373, 1.299], [5.404, 3.876, 8.339], [0.399, 2.978, 1.591], [7.958, 3.302, 7.953], [3.611, 0.476, 0.05], [5.466, 2.201, 3.465], [7.448, 7.945, 4.598], [0.291, 2.607, 0.1], [0.725, 6.619, 0.931], [0.229, 7.638, 4.769], [5.429, 2.222, 1.954], [6.12, 8.183, 0.855], [3.298, 7.071, 6.08], [3.95, 5.556, 4.505], [3.849, 8.098, 6.886], [2.792, 2.775, 0.338], [1.876, 2.798, 5.331], [3.486, 5.395, 8.734], [5.077, 7.844, 7.608], [1.313, 2.017, 2.733], [1.235, 4.042, 6.009], [7.375, 7.586, 0.205], [0.912, 8.411, 3.681], [3.022, 1.467, 0.885], [0.009, 3.82, 4.087], [2.76, 1.394, 2.326], [6.646, 5.663, 4.875], [2.086, 7.731, 3.092], [5.321, 4.903, 2.728], [0.448, 5.196, 0.552], [8.162, 0.143, 6.674], [5.826, 1.535, 7.954], [4.743, 8.483, 3.599], [7.746, 3.062, 2.145], [8.072, 5.448, 5.674], [5.659, 5.546, 1.311], [8.132, 1.471, 4.202], [8.581, 4.003, 5.58], [1.758, 0.444, 6.418], [1.214, 1.57, 5.871], [3.347, 2.624, 5.607], [6.411, 3.164, 4.201], [7.759, 2.84, 3.633], [1.336, 5.216, 2.633], [0.827, 4.402, 1.528], [7.082, 0.481, 3.982], [0.768, 0.011, 0.03], [4.397, 6.229, 5.627], [7.158, 6.566, 7.838], [5.255, 0.223, 8.601], [0.89, 6.914, 7.142]], "H": [[5.039, 1.261, 1.669], [2.746, 3.475, 1.156], [7.478, 4.099, 2.081], [1.382, 0.734, 8.315], [6.673, 5.36, 0.999], [3.381, 2.183, 2.731], [4.845, 6.996, 8.24], [7.227, 5.448, 2.351], [7.595, 0.872, 8.613], [5.849, 2.057, 5.885], [2.296, 7.379, 8.59], [3.673, 6.142, 2.582], [3.652, 3.032, 8.497], [3.368, 4.546, 6.841], [4.546, 8.291, 4.657], [4.741, 2.928, 1.517], [3.1, 3.996, 2.754], [4.835, 3.605, 7.467], [0.07, 1.598, 0.106], [3.492, 6.461, 0.084], [2.9, 0.479, 4.132], [3.696, 1.66, 5.255], [2.426, 7.074, 3.881], [3.341, 8.289, 0.521], [3.475, 2.573, 6.682], [5.902, 3.777, 6.165], [2.695, 6.472, 1.534], [4.699, 4.056, 2.552], [7.162, 1.379, 1.193], [3.97, 3.419, 5.228], [6.174, 0.263, 5.873], [6.507, 0.048, 1.644], [2.937, 5.037, 0.828], [4.35, 7.24, 1.374], [6.603, 5.703, 8.149], [8.396, 8.123, 1.968], [2.876, 7.57, 5.212], [0.813, 0.249, 1.089], [1.757, 2.142, 7.473], [6.524, 1.215, 7.222], [4.97, 1.868, 7.391], [4.473, 2.39, 3.831]]}}, "run_times": ["melt and quenches on learned NEPs in LAMMPS, and an anneal on PET-MAD-S 1.6, 6 runs (128 to 132 atoms): 4,743 to 6,124 s each on 4 vCPUs (Intel Xeon).", "r²SCAN+rVV10 relaxation in VASP, 6 runs (128 to 132 atoms): 309 to 1,400 s each on 16 vCPUs (AMD EPYC, Intel Xeon).", "r²SCAN response to a field in VASP, with no result, 2 runs: 52 to 75 s each on 16 vCPUs (AMD EPYC, Intel Xeon).", "r²SCAN+rVV10 elastic constants in VASP, 6 runs (128 to 132 atoms): 468 to 2,536 s each on 16 vCPUs (AMD EPYC, Intel Xeon).", "HSE06 levels in VASP, 4 runs (128 to 132 atoms): 53 to 348 s each on 16 vCPUs (AMD EPYC, Intel Xeon).", "r²SCAN optical spectrum in VASP, 4 runs (128 to 132 atoms): 260 to 953 s each on 16 vCPUs (AMD EPYC, Intel Xeon).", "r²SCAN response to a field in VASP, 2 runs (128 to 132 atoms): 627 to 1,078 s each on 16 vCPUs (AMD EPYC, Intel Xeon).", "r²SCAN+rVV10 force constants in VASP, 2 runs (128 to 132 atoms): 474 to 501 s each on 16 vCPUs (AMD EPYC, Intel Xeon)."]}